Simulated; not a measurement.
{"formula": "NiSbF5", "space_group": "P-1", "property": "dielectric response", "method": {"name": "r²SCAN+U (U = 2.4 eV on Ni) finite displacements for the vibrations and the Born charges, by forces and Berry phases, and HSE06 perturbation theory for the electronic permittivity, at 0 K, in its magnetic order", "program": "dft", "known_error": "In our tests of this method on magnetic insulators in which HSE06 gave a value, most of them with a U, the electronic permittivity was typically 5% from the measured one (12 crystals, whose mean errors reached 10%), and the static one typically 7% (15, many measured at room temperature, whose mean errors reached 21%)."}, "notes": ["Perturbation theory here doesn't take r²SCAN with spin, so the electronic permittivity is HSE06's, on the same structure.", "The indices and the reflectance, at normal incidence, hold well below the gap and above the vibrations, and the polarisability is by Clausius and Mossotti's relation. A single permittivity is a mean over directions, and the single index and the reflectance follow from the mean electronic permittivity. The principal indices are listed lowest first, and the birefringence is their spread.", "Tensors have x along a and y in the plane of a and b, and a Born tensor is that of the atom at its site's listed position, with a row for each direction of the field. An element's sites are numbered in the structure's order.", "The listed frequencies are harmonic, at Γ and transverse, with each degenerate set given once. Stability away from Γ wasn't calculated.", "The values leave out spin–orbit coupling.", "The remaining notes are on the crystal's structure and ground state.", "In our tests on five chlorides and bromides, the gap in r²SCAN with a U was up to 1.5 eV too narrow. We have tested no fluoride, whose gap may be several eV too narrow.", "r²SCAN+U can choose the wrong magnetic order, or give one to a crystal that really has none."], "values": {"static_permittivity": 11.2, "electronic_permittivity": 2.59, "ionic_permittivity": 8.62, "refractive_index": 1.61, "principal_refractive_indices": [1.524, 1.636, 1.666], "birefringence": 0.142, "reflectance_below_the_gap": 0.055, "electronic_polarisability_Å3_per_formula_unit": 8.1, "static_permittivity_tensor": [[9.73, 7.1, 0.88], [7.1, 14.5, 1.51], [0.88, 1.51, 9.41]], "electronic_permittivity_tensor": [[2.46, 0.19, -0.09], [0.19, 2.63, 0], [-0.09, 0, 2.69]], "born_charges_e": [{"site": "Ni1", "mean": 2.26, "tensor": [[1.42, 0.35, -0.11], [0.2, 2.73, 0.25], [0.1, 0.18, 2.61]]}, {"site": "Ni2", "mean": 2.22, "tensor": [[2.48, -0.07, -0.33], [0.14, 2.24, -0.18], [-0.45, -0.42, 1.94]]}, {"site": "Sb", "mean": 3.69, "tensor": [[3.48, 0.71, -0.32], [0.73, 3.55, -0.27], [-0.37, -0.16, 4.04]]}, {"site": "F1", "mean": -1.23, "tensor": [[-1.06, -0.42, 0.35], [-0.54, -1.33, 0.63], [0.46, 0.57, -1.3]]}, {"site": "F2", "mean": -1.07, "tensor": [[-0.72, -0.01, -0.06], [0.12, -1.4, -0.55], [0.07, -0.66, -1.09]]}, {"site": "F3", "mean": -1.26, "tensor": [[-1.54, 0.32, -0.63], [0.13, -1.06, -0.18], [-0.72, 0.01, -1.17]]}, {"site": "F4", "mean": -1.19, "tensor": [[-0.98, -0.3, 0.4], [-0.22, -1.17, -0.16], [0.37, -0.18, -1.42]]}, {"site": "F5", "mean": -1.18, "tensor": [[-1.14, -0.44, 0.48], [-0.39, -1.08, 0.49], [0.36, 0.54, -1.33]]}], "infrared_active_frequencies_cm-1": [67, 100, 120, 138, 150, 164, 205, 213, 223, 231, 265, 275, 308, 340, 361, 378, 394, 412, 446, 491, 515], "permittivity_that_each_adds": [4.0, 0.61, 0.32, 0.3, 0.34, 0.3, 0.19, 0.08, 0.29, 0.19, 0.18, 0.49, 0.14, 0.41, 0.16, 0.06, 0.15, 0.07, 0.13, 0.13, 0.08], "other_optical_frequencies_cm-1": [41, 64, 101, 106, 153, 168, 179, 223, 249, 274, 322, 335, 348, 371, 389, 450, 507, 532], "highest_polar_longitudinal_frequency_cm-1": 570}, "structure": {"cell": {"a": 5.121, "b": 5.781, "c": 7.293, "alpha": 76.47, "beta": 74.85, "gamma": 72.16}, "sites": [["Ni", "1a", 0, 0, 0], ["Ni", "1f", 0.5, 0, 0.5], ["Sb", "2i", 0.1061, 0.5872, 0.7159], ["F", "2i", 0.15, 0.6465, 0.1202], ["F", "2i", 0.1772, 0.165, 0.1373], ["F", "2i", 0.1977, 0.3227, 0.439], ["F", "2i", 0.2995, 0.9373, 0.7698], ["F", "2i", 0.2646, 0.8059, 0.462]], "relaxed_in": "r²SCAN+U (U = 2.4 eV on Ni)", "starting_structure": "a calculated one from the Alexandria database"}, "ground_state": {"method": "r²SCAN+U", "program": "dft", "energy_above_hull_meV_per_atom": 85, "magnetic_order": "antiferromagnetic"}, "notes_on_the_results": {"notes": ["Of the 8.62 that the ions add to the mean permittivity, 4.00 comes from the vibration at 67 cm⁻¹ (kinetic energy 48% F, 35% Sb and 17% Ni). The polar vibrations' mean frequency, weighted by what each adds and taken over inverse squares, is 91 cm⁻¹.", "The lowest optical vibration's kinetic energy is 60% Sb and 40% F, and the highest one's 95% F.", "The structure's symmetry forbids piezoelectricity.", "For comparison, the crystal was relaxed again and calculated wholly in PBEsol, with a U of 6.2 eV on Ni. Its volume there is 1.0% larger. Its gap on the k-mesh is then 3.99 eV. That gives a mean electronic permittivity of 2.83 and a static one of 10.9, with the lowest vibration at 53 cm⁻¹. That relaxation, and any run in PBEsol with phonons or Berry phases, count in this record's times, but not in its values."]}, "run_times": {"this_property": ["r²SCAN+U finite-difference Γ-point phonons with their ground state (28 atoms, 36 k-points, spin-polarised): 17 min on 16 vCPUs (Intel Xeon).", "r²SCAN+U single point with Berry-phase polarisation, 43 runs (28 atoms, 36 k-points, spin-polarised): 17 to 58 s each on 16 vCPUs, summing to 27 min.", "HSE06 single point (28 atoms, 8 k-points, spin-polarised): 53 s on 16 vCPUs (Intel Xeon).", "HSE06 DFPT permittivity and Born charges with their ground state (28 atoms, 8 k-points, further k-points of its own for the field's response, spin-polarised): 7.9 min on 32 vCPUs (Intel Xeon).", "PBEsol+U single point, 2 runs (28 atoms, spin-polarised): 11 s (36 k-points) and 25 s (120 k-points) on 16 vCPUs (AMD EPYC).", "PBEsol+U relaxation (28 atoms, 36 k-points, spin-polarised, 9 steps): 27 s on 16 vCPUs (AMD EPYC).", "PBEsol+U single point with band energies, 2 runs (28 atoms, 120 k-points, spin-polarised): 31 s (bands at 22 k-points) and 42 s (bands at 116 k-points) on 16 vCPUs (AMD EPYC).", "PBEsol+U DFPT Γ-point phonons, permittivity and Born charges with their ground state (28 atoms, 36 k-points, further k-points of its own for the field's response, spin-polarised): 4.7 min on 16 vCPUs (Intel Xeon).", "Together these used 18 vCPU-hours."]}}